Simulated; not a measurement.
{"fragment": "SiBr3", "formula": "SiBr3", "face": "tetragonal MoSi₂(112)", "about": "Part of a network of reactions for the thermal atomic layer deposition of MoSi2 on itself. The slab was cut from the crystal at rev-vdW-DF2's lattice (a = 3.215, c = 7.867 Å), and is 8.3 Å thick, with its lowest 57% of atoms held and Si outermost. In rev-vdW-DF2 it had the lowest surface energy of 19 endings of 9 low-index faces that aren't polar, each in its smallest cell, at chemical potentials midway between those of the film's equilibria with its two neighbouring solids. In rev-vdW-DF2's tests of this slab with Cl, CO and an adatom, a finer k-mesh than the energies' moved an energy of adsorption by up to 0.02 eV (1.8%), a wider cell (where the site was the same) by 0.03 eV (2.3%), and more held layers by 0.09 eV (7.4%), where the percentages are of those energies' mean size. Its outer atoms shift off their symmetric places, in patterns that lie within 0.02 eV a cell of one another. The film is taken to be this form of the crystal, though it may grow in another, or be amorphous.", "method": "Plane-wave PAW DFT. rev-vdW-DF2 made the structures and vibrations, from starts that learned potentials proposed, and r²SCAN+rVV10, optB88-vdW and RPBE are single points on those structures. optB88-vdW is close kin to rev-vdW-DF2, so their agreement shows little, and RPBE has no dispersion, so it binds large fragments too weakly. A star marks what is adsorbed. Each fragment is alone in its cell on a clean face, where a film that grows is crowded and rough. Energies are electronic, with no zero-point energy unless they say so. The slab is Mo24Si60, with its lowest 48 atoms held, in a cell of 1.24 nm² by 25 Å, with a dipole correction. Its k-mesh is 2×2 shifted for structures and 3×3 for energies, which are extrapolated from a Gaussian smearing of 0.2 eV. Each energy had a search for lower electronic states. rev-vdW-DF2's also tested for a magnet, and the other methods have spin only where it found one. Free molecules and solids were relaxed in rev-vdW-DF2 too, in cells and meshes of their own, and each method has one cutoff for them and the slab. Atoms count as bonded within 1.22 times the sum of their covalent radii plus 0.1 Å, and hollows of different stacking aren't told apart. Wavenumbers are with the slab held still, so by the reduced mass the stretch of a bond to one of its atoms is too low, by up to about half where that atom is much the lighter.", "search": "The learned potential PET-MAD relaxed 112 starts, which were made by docking it at random sites. It then tried 64 changes to the lowest. Another learned potential relaxed 144 more starts. DFT relaxed 5 of the proposed structures.", "known_errors": ["Against 9 binding energies of H, O and small molecules on Ru, Rh and Ir, derived from measurements, the mean absolute error was 0.33 eV (29% of the mean size) in rev-vdW-DF2, 0.49 (43%) in r²SCAN+rVV10, 0.33 (29%) in optB88-vdW and 0.29 (25%) in RPBE. In rev-vdW-DF2, all of them were too strong. RPBE's error is mostly that of NH₃ and two alkanes, which it binds too weakly or not at all. In rev-vdW-DF2, 7 differences between them of over 0.2 eV (0.61 on average) were 25% off, and 100% had the right sign. So rev-vdW-DF2 missed our pass mark (0.2 eV and 25%, with differences under 50% off and 85% right in sign). Trends between faces are barely tested. No measured case had a halogen, a precursor or a large ligand, or was on Mo or a compound.", "A random 75 early fragments were searched again, about three times as hard and from another seed. In rev-vdW-DF2 that found a state over 0.1 eV lower (3% of a mean formation energy) in 6 of them, by at most 0.8 eV. The larger ones among them had had about 50 to 65 starts on PET-MAD, where later ones have 112."], "first_starts_that_became_something_else_on_PET-MAD": {"SiBr2* + Br*": 26, "SiBr* + 2 Br*": 1, "3 Br* + Si*": 1}, "formation_energy_eV": {"reaction": "3 HBr(g) + SiH4(g) → SiBr3* + 3.5 H2(g)", "rev-vdW-DF2": -3.58, "r²SCAN+rVV10": -3.73, "optB88-vdW": -3.74, "RPBE": -2.6, "range": "1.14 eV, 33% of their mean size (0.16 eV without RPBE)", "signs": "agree"}, "in_rev-vdW-DF2": {"bonded": "Si to 1 Si", "bonds_to_the_slab_Å": {"Si2–Si(s)": [2.34]}, "own_bonds_Å": {"Br1–Si2": 2.24, "Si2–Br3": 2.25, "Si2–Br4": 2.25}, "bader_charge_e": -0.3, "bader_charges_e": {"Br1": -0.64, "Si2": 1.62, "Br3": -0.64, "Br4": -0.64}, "work_function_eV": {"clean": 4.58, "with_it": 4.99}, "largest_move_of_a_slab_atom_Å": 0.08, "wavenumbers_cm-1": "9 15 17 59 60 66 105 108 179 406 419 431", "poses_and_their_eV_above_it_on_the_structures_mesh": [["Si to 1 Si", 0.0], ["Br to 1 Si (×2); Si to 1 Mo and 2 Si", 0.13]], "structure_Å": "Br1 0.00 0.00 3.47; Si2 1.12 1.63 2.42; Br3 0.29 3.61 3.09; Br4 3.27 1.51 3.07; Si(s) 1.05 1.50 0.08"}, "run_times": ["a search for a fragment's poses with the learned potential PET-MAD (88 atoms): 464 s on 16 vCPUs (AMD EPYC).", "relaxations with a learned potential, and not DFT (88 atoms): 25 s on one shared H100.", "rev-vdW-DF2 relaxation of a slab, 6 runs (84 to 88 atoms): 23 to 154 s each on 16 vCPUs (AMD EPYC).", "rev-vdW-DF2 single point on a slab, with a search for lower electronic states, 3 runs (84 to 88 atoms): 16 to 256 s each on 16 vCPUs (AMD EPYC).", "r²SCAN+rVV10 single point on a slab, with a search for lower electronic states, 2 runs (84 to 88 atoms): 92 to 153 s each on 16 vCPUs (AMD EPYC).", "optB88-vdW single point on a slab, with a search for lower electronic states, 2 runs (84 to 88 atoms): 29 to 44 s each on 16 vCPUs (AMD EPYC).", "RPBE single point on a slab, with a search for lower electronic states, 2 runs (84 to 88 atoms): 41 s each on 16 vCPUs (AMD EPYC).", "rev-vdW-DF2 force constants of an adsorbate by finite differences in the DFT code (88 atoms): 330 s on 16 vCPUs (AMD EPYC)."]}